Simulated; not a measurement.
{"material": "Pbam Y₄C₅(110) on P4/nmm ZrSiS(001)", "family": "joints between two conductors", "design": {"substrate": "ZrSiS", "film": "Y4C5", "fit": 1}, "method": "One abrupt interface between two stoichiometric slabs in vacuum, at 0 K, with the film strained to the substrate. Indices are on the axes of each space group's standard setting. Each crystal was relaxed beforehand in r²SCAN+rVV10 in VASP. The learned potential PET-MAD ranked its faces and endings, and with D3 chose the arrangement, and but for magnetic metals and some other magnets set the film's thinning and inner displacements and each slab's far face, which DFT holds as they are. r²SCAN+rVV10 in our DFT code (PAW, 480 eV, dipole correction) relaxed up to 6 Å on each side of the interface, and the same atoms of each slab alone, for up to three pairs of endings. The values are those of the pair with the highest work of separation less the cost of its two cuts, which is the potential's less what the bare slabs gain in DFT.", "check_against_measurements": {"summary": "The works were compared with published values for 30 pairs. The 6 pairs of solid elements, whose values rest on estimated surface energies, were 0.27 J/m² off (root mean square), but the 24 of a metal on a carbide, nitride or boride, mostly measured as liquid drops and then raised by 28% (the median by which the solid metals' calculated surface energies exceed their liquids' measured surface tensions), were 1.3 J/m² too high on average, and their differences hardly beat predicting none (1.15 against 1.26 J/m²). The work functions of 41 faces, nearly all of elements, were 0.31 eV off, and 0.11 eV too low on average. Works between other compounds, and the distance, are unchecked. About a fifth of the library was added after this comparison: most of its magnets, ordered alloys and semimetals, every crystal of over 24 atoms, and those with Pr, Nd or a noble gas.", "properties": {"work of separation": {"bar": "missed, with an error in a change of 1.18 J/m², against a bar of 0.45 and 1.44 for predicting no change", "least_change_taken_as_resolved": "1.45 J/m²"}, "contact potential": {"bar": "missed, with an error in a change of 0.41 eV, against a bar of 0.30 and 0.82 for predicting no change", "least_change_taken_as_resolved": "0.45 eV"}}}, "warnings": ["Nothing tests how far the two crystals would react in time, or whether this interface could be grown. Other faces, endings or oxygen contents can give very different values."], "caution": "Some of these results are doubtful; see the notes after them.", "substrate": {"formula": "ZrSiS", "space_group": "P4/nmm", "lattice_lengths_A": [3.544, 3.544, 8.116], "face": "(001)", "cells_in_the_ending": 1, "outer_planes_before_relaxing": "S, Zr at 0.9 Å", "on_the_relaxed_bare_face": "each element's outermost atom lies at a depth of 0.0 Å for S, 1.0 Å for Zr and 3.1 Å for Si", "bare_work_function_eV": 4.83}, "film": {"formula": "Y4C5", "space_group": "Pbam", "lattice_lengths_A": [6.567, 11.939, 3.661], "face": "(110)", "cells_in_the_ending": 1, "outer_planes_before_relaxing": "C, C at 0.4 Å, Y₂ at 0.8 Å, YC at 1.3 Å", "on_the_relaxed_bare_face": "each element's outermost atom lies at a depth of 0.0 Å for C and 0.6 Å for Y", "note": "The lattice lengths are the unstrained crystal's, and the bare levels the strained film's.", "bare_work_function_eV": 3.66}, "fit": "1 cell of Y₄C₅(110) on 4 of ZrSiS(001), with [001] along [100], in 50.2 Å² and 84 atoms; the film is strained by +4.0% and −3.2% in the plane and −0.4% along its normal", "values": {"work_of_separation_J_per_m2": 1.34, "shortest_distance_across_A": 2.71, "contact_potential_eV": -1.17}, "standard_errors": {}, "definitions": {"work_of_separation_J_per_m2": "The energy to part the interface into two relaxed slabs, with the film still strained.", "shortest_distance_across_A": "The shortest distance between an atom of the substrate and one of the film.", "contact_potential_eV": "The film's work function less the substrate's, on the bare faces that join."}, "search": ["the learned potential PET-MAD, with D3's dispersion, relaxed 32 placings, and has a work of separation of 1.46 J/m² for this one", "ZrSiS ends, before relaxing and in one cell of its face, in S, Zr at 0.9 Å", "Y₄C₅ ends, before relaxing and in one cell of its face, in C, C at 0.4 Å, Y₂ at 0.8 Å, YC at 1.3 Å"], "other_endings": [], "bonding": "shortest distance across 2.71 Å (Y–S, the film's atom first); contacts within 1.17 times their covalent radii and 0.7 Å of both atoms' shortest: Y–S 11.9 per nm² at 2.71–3.25 Å, C–Zr 2.0 per nm² at 2.91 Å, Y–Zr 2.0 per nm² at 3.93 Å", "structure": {"cell_A": [[3.544, 0.0, 0.0], [0.0, 14.175, 0.0], [0.0, 0.0, 40.32]], "symbols": "S Zr Si Si Zr S S Zr Si Si Zr S S Zr Si Si Zr S S Zr Si Si Zr S S Zr Si Si Zr S S Zr Si Si Zr S S Zr Si Si Zr S S Zr Si Si Zr S C C Y Y C Y C Y C C Y C Y C Y Y C C C C Y Y C Y C Y C C Y C Y C Y Y C C", "substrate_atoms": 48, "positions_from_the_learned_potential_A": [[1.77, 0.0, 7.03], [0.0, 1.77, 7.98], [3.54, 0.0, 10.15], [1.77, 1.77, 10.15], [1.77, 0.0, 12.31], [0.0, 1.77, 13.19], [1.77, 0.0, 15.17], [0.0, 1.77, 16.06], [3.54, 0.01, 18.23], [1.77, 1.76, 18.22], [1.77, 0.03, 20.38], [0.01, 1.81, 21.62], [1.77, 3.55, 7.03], [0.0, 5.32, 7.98], [3.54, 3.54, 10.15], [1.77, 5.32, 10.15], [1.77, 3.54, 12.31], [0.0, 5.32, 13.19], [1.77, 3.54, 15.17], [0.0, 5.32, 16.06], [3.54, 3.53, 18.19], [1.77, 5.31, 18.19], [1.77, 3.53, 20.32], [0.0, 5.22, 21.07], [1.77, 7.09, 7.03], [0.0, 8.86, 7.98], [3.54, 7.09, 10.15], [1.77, 8.86, 10.15], [1.77, 7.09, 12.31], [0.0, 8.86, 13.19], [1.77, 7.09, 15.17], [0.0, 8.86, 16.06], [0.0, 7.09, 18.24], [1.77, 8.85, 18.25], [1.77, 7.03, 20.43], [0.0, 8.93, 21.44], [1.77, 10.63, 7.03], [0.0, 12.41, 7.98], [3.54, 10.63, 10.15], [1.77, 12.4, 10.15], [1.77, 10.63, 12.31], [0.0, 12.4, 13.19], [1.77, 10.63, 15.17], [0.0, 12.4, 16.06], [3.54, 10.64, 18.22], [1.77, 12.42, 18.21], [1.77, 10.67, 20.35], [0.0, 12.43, 21.29], [1.77, 8.55, 33.24], [1.77, 7.28, 33.29], [0.0, 14.14, 32.8], [1.76, 4.79, 32.67], [1.76, 2.29, 32.32], [1.77, 10.93, 32.28], [1.77, 1.13, 31.67], [3.54, 7.67, 31.57], [3.54, 12.32, 31.21], [3.54, 5.19, 31.11], [3.54, 2.69, 30.56], [1.77, 9.28, 30.53], [1.77, 13.55, 29.95], [1.77, 8.23, 29.7], [1.77, 5.53, 29.4], [0.0, 10.56, 29.36], [1.77, 3.14, 28.91], [1.77, 1.84, 28.58], [1.77, 11.99, 27.9], [1.77, 10.7, 27.57], [3.54, 3.24, 27.08], [1.77, 8.3, 27.07], [1.77, 5.53, 26.79], [1.77, 0.27, 26.5], [1.77, 4.52, 25.92], [0.0, 11.08, 25.91], [3.54, 1.52, 25.3], [3.54, 8.6, 25.42], [3.54, 6.17, 24.98], [1.77, 12.67, 24.76], [1.77, 2.85, 24.14], [1.77, 11.49, 24.18], [1.77, 8.97, 23.73], [0.0, 13.86, 23.59], [1.77, 6.51, 23.24], [1.77, 5.24, 23.38]], "relaxed_positions_A": [[1.77, 0.0, 7.03], [0.0, 1.77, 7.98], [3.54, 0.0, 10.15], [1.77, 1.77, 10.15], [1.77, 0.0, 12.31], [0.0, 1.77, 13.19], [1.77, 0.0, 15.17], [0.0, 1.77, 16.06], [3.54, 0.02, 18.25], [1.77, 1.78, 18.25], [1.77, 0.03, 20.41], [-0.0, 1.81, 21.66], [1.77, 3.55, 7.03], [0.0, 5.32, 7.98], [3.54, 3.54, 10.15], [1.77, 5.32, 10.15], [1.77, 3.54, 12.31], [0.0, 5.32, 13.19], [1.77, 3.54, 15.17], [0.0, 5.32, 16.06], [3.54, 3.53, 18.21], [1.77, 5.33, 18.21], [1.77, 3.56, 20.35], [-0.0, 5.25, 21.07], [1.77, 7.09, 7.03], [0.0, 8.86, 7.98], [3.54, 7.09, 10.15], [1.77, 8.86, 10.15], [1.77, 7.09, 12.31], [0.0, 8.86, 13.19], [1.77, 7.09, 15.17], [0.0, 8.86, 16.06], [-0.0, 7.1, 18.25], [1.77, 8.86, 18.27], [1.77, 7.04, 20.43], [-0.0, 8.93, 21.48], [1.77, 10.63, 7.03], [0.0, 12.41, 7.98], [3.54, 10.63, 10.15], [1.77, 12.4, 10.15], [1.77, 10.63, 12.31], [0.0, 12.4, 13.19], [1.77, 10.63, 15.17], [0.0, 12.4, 16.06], [3.54, 10.63, 18.24], [1.77, 12.43, 18.23], [1.77, 10.7, 20.36], [-0.0, 12.45, 21.33], [1.77, 8.46, 33.31], [1.77, 7.19, 33.35], [0.0, 14.05, 32.87], [1.77, 4.71, 32.73], [1.77, 2.2, 32.39], [1.77, 10.84, 32.34], [1.78, 1.04, 31.73], [3.54, 7.59, 31.63], [3.54, 12.23, 31.28], [3.54, 5.11, 31.18], [3.54, 2.6, 30.63], [1.77, 9.19, 30.59], [1.77, 13.47, 30.01], [1.77, 8.15, 29.76], [1.77, 5.45, 29.46], [0.0, 10.47, 29.42], [1.77, 3.05, 28.97], [1.77, 1.75, 28.65], [1.77, 11.94, 27.95], [1.77, 10.64, 27.62], [3.54, 3.2, 27.13], [1.77, 8.24, 27.12], [1.77, 5.49, 26.84], [1.77, 0.2, 26.56], [1.77, 4.46, 25.99], [0.0, 11.02, 25.98], [3.54, 1.45, 25.37], [3.54, 8.53, 25.47], [3.54, 6.13, 25.04], [1.77, 12.59, 24.82], [1.77, 2.8, 24.2], [1.77, 11.42, 24.23], [1.77, 8.93, 23.78], [-0.0, 13.8, 23.67], [1.77, 6.45, 23.29], [1.77, 5.18, 23.37]], "largest_force_eV_per_A": 0.028}, "notes_on_the_results": {"warnings": ["ZrSiS has few states at its Fermi level, which its faces, strain or doping can therefore move, and it's calculated without spin–orbit coupling."]}, "run_times": ["structure search with the learned potential PET-MAD and D3 (84 atoms): 160 s on 16 vCPUs (AMD EPYC).", "r²SCAN+rVV10 relaxation of a slab in our DFT code, 3 runs (36 to 84 atoms): 77 to 180 s each on 16 vCPUs (Intel Xeon).", "r²SCAN+rVV10 single point of a slab in our DFT code, 3 runs (36 to 84 atoms): 89 to 513 s each on 16 vCPUs (Intel Xeon)."]}